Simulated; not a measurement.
{"formula": "Pd5Ga2Al", "space_group": "Pbam", "property": "plasma frequency and Fermi velocity", "method": {"name": "r²SCAN", "program": "The DFT code and BoltzTraP2 26.3.1", "known_error": "In our tests on 28 metals, its plasma frequencies missed the measured ones by 13% in the median and were mostly too high, most of all in the magnets Fe and FeSn, at 1.7 and 2.6 times the measured."}, "notes": ["BoltzTraP2 interpolated the bands from 1065 irreducible k-points. The sums over the Fermi surface are at 300 K, without spin–orbit coupling. The plasma frequency is Drude's, unscreened. All electrons are taken to have one mean free path λ, which isn't calculated. Correlations that make electrons heavier are left out."], "structure": {"cell": {"a": 5.414, "b": 10.561, "c": 4.043}, "sites": [["Pd", "2a", 0, 0, 0], ["Pd", "4g", 0.0965, 0.2687, 0], ["Pd", "4h", 0.187, 0.6047, 0.5], ["Ga", "4h", 0.1602, 0.857, 0.5], ["Al", "2c", 0, 0.5, 0]], "relaxed_in": "r²SCAN", "starting_structure": "a calculated one, made by putting other elements into a structure from the Materials Project or the Crystallography Open Database and relaxing it with the learned potential PET-OMat"}, "values": {"plasma_frequency_eV": 3.74, "rms_fermi_velocity_1e5_m_per_s": 4.61, "resistivity_times_mean_free_path_1e-16_ohm_m2": 18.1, "lowest_plasma_frequency_eV": 3.37, "highest_plasma_frequency_eV": 3.97, "resistivity_times_mean_free_path_along_best_axis_1e-16_ohm_m2": 15.2, "resistivity_times_mean_free_path_along_worst_axis_1e-16_ohm_m2": 21.7}, "ground_state": {"method": "r²SCAN", "program": "dft", "energy_above_hull_meV_per_atom": 13, "magnetic_order": "none"}, "notes_on_the_results": {"notes": ["The plasma frequency is 3.97 eV along c, 3.86 along b and 3.37 along a, with a root mean square of 3.74. On their own k-mesh, these sums have 0.36 states per eV and atom at the Fermi level.", "The resistivity times λ is 15.2 × 10⁻¹⁶ Ω m² along c, 18.5 along b and 21.7 along a, with a harmonic mean of 18.1."]}, "run_times": {"this_property": ["r²SCAN single point with band energies, 8 runs (16 atoms, 192 k-points): from 19 s (bands at 64 k-points) to 55 s (bands at 320 k-points) on 16 vCPUs (Intel Xeon), summing to 5.1 min.", "BoltzTraP2, band interpolation and Boltzmann transport, 4 runs (16 atoms, 7 bands): from 4 s (64 irreducible k-points) to 9 s (1,065 irreducible k-points) on 4 vCPUs (AMD EPYC), summing to 23 s.", "Together these used 83 vCPU-minutes."]}}